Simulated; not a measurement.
{"formula": "LiNiP4O12", "space_group": "Cc", "property": "altermagnetism and spin splitting", "method": {"name": "r²SCAN+U (U = 2.4 eV on Ni)", "program": "dft", "known_error": "Its classing of a given order agreed with a second analysis for all 137 antiferromagnets in our tests, so it is as sure as the calculated order and structure."}, "notes": ["In the calculated order, spins are opposed in all of the Ni–Ni pairs at 5.13 Å and in none at 6.21 Å. The real crystal's pattern can be another.", "The remaining notes are on the crystal's structure and ground state.", "In our tests on oxides, the gap in r²SCAN with a U missed measured ones by 0.5 eV on average, and was about as often too wide as too narrow.", "r²SCAN+U can choose the wrong magnetic order, or give one to a crystal that really has none."], "caution": "Some of these results are doubtful; see the notes after them.", "structure": {"cell": {"a": 9.287, "b": 13.202, "c": 7.438, "beta": 100.49}, "sites": [["Li", "4a", 0.0054, 0.1458, 0.0165], ["Ni", "4a", 0.1863, 0.3664, 0.4438], ["P", "4a", 0.0647, 0.4206, 0.0234], ["P", "4a", 0.0902, 0.1674, 0.6164], ["P", "4a", 0.2736, 0.1543, 0.3605], ["P", "4a", 0.3281, 0.4244, 0.8613], ["O", "4a", 0.0615, 0.27, 0.5247], ["O", "4a", 0.0503, 0.3632, 0.1904], ["O", "4a", 0.0811, 0.4661, 0.543], ["O", "4a", 0.1028, 0.1575, 0.8143], ["O", "4a", 0.1667, 0.1196, 0.2038], ["O", "4a", 0.1937, 0.3749, 0.9343], ["O", "4a", 0.2303, 0.1198, 0.5505], ["O", "4a", 0.3119, 0.2675, 0.3776], ["O", "4a", 0.3092, 0.4617, 0.3493], ["O", "4a", 0.3459, 0.3714, 0.6901], ["O", "4a", 0.4264, 0.0997, 0.3668], ["O", "4a", 0.4616, 0.4067, 0.0205]], "relaxed_in": "r²SCAN+U (U = 2.4 eV on Ni)", "starting_structure": "a calculated one from the Alexandria database"}, "values": {"is_altermagnet": false, "largest_spin_moment_within_a_sphere_μB": 1.09, "best_other_order_less_best_altermagnet_meV_per_magnetic_atom": -0.2}, "ground_state": {"method": "r²SCAN+U", "program": "dft", "energy_above_hull_meV_per_atom": 52, "magnetic_order": "antiferromagnetic"}, "notes_on_the_results": {"notes": ["It isn't an altermagnet, since a translation takes one spin's atoms to the other's, which makes the two spins' bands the same at every k-point. Of the orders that were searched, the best altermagnet lies within 1 meV per Ni of it, which is too close to rank. That compares the best order of each sort on the structure and k-points of the search's rougher runs, and so leaves out what each gains by relaxing."]}}